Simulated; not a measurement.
{"formula": "Ag2CdSnS4", "space_group": "I-42m", "property": "thermal expansion", "method": {"name": "the quasi-harmonic approximation to first order (Grüneisen's relation), by finite displacements in r²SCAN+rVV10", "program": "The DFT code for the forces and stresses, with our own scripts for the phonons and their sums", "known_error": "In our test of r²SCAN on 31 insulators without moments, mostly simple and all bonded in three dimensions, which left out unsettled results, the mean coefficient near 300 K was typically 9% from the measured one, and nine in ten were within 20%."}, "notes": ["Wavevectors q are in the reciprocal axes of the conventional cell.", "The values leave out spin–orbit coupling.", "The remaining notes are on the crystal's structure and ground state.", "r²SCAN+rVV10 puts Cu's and Ag's filled d levels too high, so such a compound's gap is typically 0.6 to 1.1 eV too narrow, and can close."], "caution": "The crystal's structure or ground state is in some doubt; see the notes after the results.", "structure": {"cell": {"a": 5.705, "c": 11.887}, "sites": [["Ag", "4d", 0, 0.5, 0.25], ["Cd", "2a", 0, 0, 0], ["Sn", "2b", 0, 0, 0.5], ["S", "8i", 0.24, 0.24, 0.3784]], "relaxed_in": "r²SCAN+rVV10", "starting_structure": "a calculated one from the Alexandria database"}, "values": {"mean_linear_expansion_at_300_K_1e-6_per_K": null}, "ground_state": {"method": "r²SCAN+rVV10", "program": "dft", "energy_above_hull_meV_per_atom": 13, "magnetic_order": "none"}, "notes_on_the_results": {"notes": ["The expansion isn't settled, since at the wavevectors that were sampled some modes change so steeply with strain that by 300 K the terms which this first-order theory leaves out are large. The mode most at fault lies at 24 cm⁻¹, with 80% of its kinetic energy on Ag, and has a Grüneisen parameter of −9.0. Taken at face value it gives a mean linear coefficient of 0.6 × 10⁻⁶/K. The numbers that follow may be far off, and aren't counted as results. The phonons are frozen waves at 3 special wavevectors, in supercells of up to 32 atoms, with the crystal pulled and pushed by up to 0.8%. The wavevectors were chosen by the learned potentials PET-OMAD and PET-MAD, which give 1.1 and 3.6 × 10⁻⁶/K for the mean coefficient at 300 K, on structures that the potentials relaxed and DFT didn't.", "At 300 K the mean linear coefficient is 0.6 × 10⁻⁶/K: −2.2 across c and 6.2 along c. The mean coefficient is −3.6 at 100 K, −0.5 at 200 K, 1.0 at 400 K, 1.2 at 500 K, 1.4 at 700 K, 1.4 at 1000 K and 1.5 at 1300 K, and averages 1.2 from 300 to 1000 K. The modes and the stiffness are kept as at 0 K, so above 300 K a real crystal's coefficient usually rises further than these do.", "At 300 K the coefficient is the mean Grüneisen parameter, 0.06, times the heat capacity, 1.58 J/(K cm³), over three times the bulk modulus, 60.1 GPa by Reuss's bound, all at the volume that zero-point motion gives at 0 K. The first two multiply to the thermal pressure coefficient, by which the pressure rises at fixed volume: 0.10 MPa/K. The full quasi-harmonic approximation, which lets the crystal soften as it swells and here, as a simplification, takes each frequency as a straight line in the strain, gives 0.5 × 10⁻⁶/K, and in insulators tends to overshoot.", "The lower half of the modes, at 66 cm⁻¹ on average and with 47% of their kinetic energy on Ag, have a Grüneisen parameter of −1.29, and add −6.1 × 10⁻⁶/K to the mean coefficient. For the upper half (273 cm⁻¹, 88% on S) those are 1.61 and 6.6. Each parameter may be off by 0.4 or more.", "Modes with a negative Grüneisen parameter, which stiffen as the crystal swells, take 8.2 × 10⁻⁶/K from the mean coefficient, which is 94% of what the rest adds. They lie at 30 cm⁻¹ on average, with 62% of their kinetic energy on Ag.", "If the cell were held, the thermal pressure would grow by 0.05 across c and 0.21 along c, in MPa/K. The compliances that turn that into strain, at the volume of 0 K, are S₁₁ + S₁₂ = 22.2, S₁₃ = −16.5 and S₃₃ = 38.0 per TPa.", "Zero-point motion changes the static crystal's volume by +0.43%, and warming to 300 K by a further −0.20%, which makes 24.24 Å³ per atom. That takes the bulk modulus from the static crystal's 61.1 GPa to 60.5. The heat capacity at 300 K is 23.1 J/(K·mol of atoms) at constant volume, and 23.1 at constant pressure.", "The calculated modes' frequencies follow, in cm⁻¹ at the volume of 0 K, with each one's Grüneisen parameter under an even pressure in brackets. At q = (1/4, 1/4, 1/2), which stands for 50.0% of the zone: 23 (−6.20), 25 (−4.29), 30 (−5.52), 38 (−3.02), 41 (−2.34), 54 (0.02), 55 (0.00), 69 (−0.25), 95 (1.11), 114 (1.53), 116 (1.68), 128 (1.15), 202 (2.16), 224 (2.03), 227 (1.92), 242 (1.87), 246 (1.77), 258 (1.72), 263 (1.49), 271 (1.52), 324 (1.13), 328 (1.22), 340 (1.21), 349 (1.13). At q = (1/4, 1/4, 0), which stands for 25.0% of the zone: 20 (−4.52), 35 (−4.38), 36 (−2.01), 39 (−1.76), 40 (−2.11), 50 (−0.40), 51 (0.27), 71 (−0.21), 85 (0.84), 112 (1.35), 120 (1.97), 129 (1.15), 201 (2.12), 220 (2.03), 231 (1.91), 243 (1.90), 246 (1.69), 260 (1.72), 266 (1.44), 271 (1.56), 324 (1.13), 328 (1.23), 337 (1.24), 352 (1.10). At q = (1/4, 1/4, 1), which stands for 25.0% of the zone: 23 (−9.10), 26 (−6.93), 28 (−3.80), 39 (−2.35), 43 (−2.14), 56 (0.03), 57 (0.16), 68 (−0.22), 99 (1.45), 110 (1.55), 119 (1.28), 127 (1.15), 204 (2.20), 227 (1.97), 229 (2.05), 241 (1.83), 246 (1.80), 256 (1.72), 262 (1.53), 270 (1.50), 324 (1.13), 328 (1.22), 342 (1.16), 346 (1.18).", "In DFT the crystal has no imaginary mode at the wavevectors that were calculated for these numbers, near the volume that zero-point motion gives it. It is stable throughout the zone in the learned potentials PET-OMAD, PET-MAD and PET-OMat, on structures that the potentials relaxed and DFT didn't. Left out are defects, melting and other changes of phase, and any anharmonicity beyond the modes' shift with strain.", "A separate calculation of its harmonic spectrum, by frozen waves, found no imaginary mode at its own wavevectors.", "The remaining notes are on the crystal's structure and ground state.", "Another structure of this formula, one from OQMD in space group Pc, lies 7 meV per atom below the crystal."]}, "run_times": {"this_property": ["The learned potential PET-OMAD, relaxation, and quasi-harmonic phonons in supercells (8-atom unit cell): 1.9 min on 4 vCPUs (AMD EPYC).", "The learned potential PET-MAD, relaxation, and quasi-harmonic phonons in supercells (8-atom unit cell): 2.7 min on 4 vCPUs (AMD EPYC).", "The learned potential PET-OMat, relaxation, and quasi-harmonic phonons in supercells (8-atom unit cell): 1.9 min on 4 vCPUs (AMD EPYC).", "r²SCAN+rVV10 single point (8 atoms, 256 k-points): 18 s on 4 vCPUs (AMD EPYC).", "r²SCAN+rVV10 single point, 13 runs (8 atoms, 256 k-points): 15 to 19 s each on 4 vCPUs (AMD EPYC), summing to 3.8 min.", "r²SCAN+rVV10 single point, 112 runs (32 atoms): from 38 s to 95 s (both of those: 72 k-points) on 16 vCPUs, summing to 1.9 h.", "Together these used 31 vCPU-hours."]}}